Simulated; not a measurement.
{"material": "GaN with Zn on 4.17% of the cation sites and Ta on 2.08% of the cation sites, stress-free", "wanted": "its permittivity, stiffness and piezoelectric constants", "series": ["GaN with 2 X on cation sites and 1 Ta on cation sites, in a cell of 48 formula units, stress-free: the element X changes", "GaN with 2 Zn on cation sites and 1 X on cation sites, in a cell of 48 formula units, stress-free: the element X changes", "GaN with 2n Zn on cation sites and n Ta on cation sites, in a cell of 48 formula units, stress-free: the number n changes"], "method": "Plane-wave PAW DFT in our DFT code, at 0 K, in a neutral periodic cell of 48 formula units, Ga45Zn2TaN48, with a smooth cutoff centred at 570 eV (510 in HSE06). Structures were searched with the learned potential PET-MAD, and relaxed on the forces of r²SCAN+rVV10. The cations are in one fixed quasi-random arrangement. The cell's a and c are relaxed, and it keeps its hexagonal shape. Values in r²SCAN, PBEsol, LDA and HSE06 are each relaxed again in that functional, on its own lattice. Gaps are between the last filled and the first empty level on four k-points that include Γ, after a search for lower electronic states. Optical permittivities and Born charges are by perturbation theory, on k-points that our DFT code refines. The ions' harmonic response, the stiffness and the Berry phases are by finite differences on a shifted 2×2×2 k-mesh, and in HSE06 on those four points.", "definitions": "Permittivities are relative and at fixed strain, stiffnesses are at fixed field, and piezoelectric constants are the proper ones. All are those of one domain, with no part from moving walls, hopping defects or a change of phase. Axis 3 is c, from a cation to the anion that it bonds along c, and the tensors are averaged about it. d33f = e33/C33 and e31f = e31 − e33·C13/C33 are a clamped film's, kt² = e33²/(e33² + ε₀·ε33·C33), and the sound speed is the longitudinal one at open circuit. The effective polar frequency is that at which one vibration with all the Born charges' strength would give the ions' part of the permittivity. The shifts are means along axis 3, for a field or a strain along it, and linearity is tested only there. Coordinations are Hoppe's effective ones.", "known_errors": ["Mean errors of r²SCAN+rVV10 against measurements at room temperature, with marks that were set beforehand: undoped wurtzites' stiffness, 5% on 15 values (mark 10%); undoped wurtzites' piezoelectric constants, 17% on 6 values (mark 20%); undoped wurtzites' static permittivity, 8% on 5 values (mark 15%); d33 in wurtzite alloys other than AlScN, 57% on 4 values (mark 30%), which misses; their gain in d33, 37% on 6 changes with doping (mark 50%); wurtzites' optical permittivity, 12% on 11 values (mark 10%) and 37% on 5 changes with doping (mark 50%), which misses.", "For GaN alone, the sizes were off by these amounts: static permittivity +0 to +1% (2 values); stiffness −2 to +5% (5 values); optical permittivity +1% (1 value).", "Most alloys' measured values are films' or resonators', and laboratories differ by up to about half, so that error may not all be the method's. Strained films, GaN's piezoelectric constants and hosts other than AlN, GaN and ZnO weren't checked against measurements.", "Against denser k-meshes, in three alloys, the semilocal permittivities, stiffnesses and e33 moved by 0.2% at most, and the shears' e by under 2%.", "In 8 polar cells VASP, along our DFT code's patterns of shifts, differed on average by 12.6% in the ions' part of ε33, 1.2% in e33 and 0.3% in C33.", "In 12 nitride alloys, the standard deviation between two or three quasi-random arrangements was 0 to 8% in e33, 1 to 12% in d33f and 0 to 5% in ε33."], "phases": {"wurtzite": {"static_permittivity_33": {"r²SCAN+rVV10": 11.02, "r²SCAN": 11.12, "PBEsol": 11.73, "LDA": 11.23, "HSE06": 10.76}, "static_permittivity_11": {"r²SCAN+rVV10": 9.85, "r²SCAN": 9.92, "PBEsol": 10.46, "LDA": 10.06, "HSE06": 9.56}, "optical_permittivity_33": {"r²SCAN+rVV10": 5.69, "r²SCAN": 5.68, "PBEsol": 6.22, "LDA": 6.02, "HSE06": 5.33}, "optical_permittivity_11": {"r²SCAN+rVV10": 5.5, "r²SCAN": 5.49, "PBEsol": 6.0, "LDA": 5.8, "HSE06": 5.17}, "e33_C_per_m2": {"r²SCAN+rVV10": 0.82, "r²SCAN": 0.75, "PBEsol": 0.78, "LDA": 0.85, "HSE06": 0.79}, "e31_C_per_m2": {"r²SCAN+rVV10": -0.43, "r²SCAN": -0.4, "PBEsol": -0.42, "LDA": -0.46, "HSE06": -0.41}, "e15_C_per_m2": {"r²SCAN+rVV10": -0.3, "r²SCAN": -0.27, "PBEsol": -0.28, "LDA": -0.31, "HSE06": -0.28}, "d33_pm_per_V": {"r²SCAN+rVV10": 2.9, "r²SCAN": 2.7, "PBEsol": 2.9, "LDA": 3.0, "HSE06": 2.8}, "d31_pm_per_V": {"r²SCAN+rVV10": -1.5, "r²SCAN": -1.4, "PBEsol": -1.5, "LDA": -1.6, "HSE06": -1.4}, "d15_pm_per_V": {"r²SCAN+rVV10": -3.2, "r²SCAN": -2.9, "PBEsol": -3.2, "LDA": -3.4, "HSE06": -2.9}, "d33f_pm_per_V": {"r²SCAN+rVV10": 2.13, "r²SCAN": 1.98, "PBEsol": 2.15, "LDA": 2.18, "HSE06": 2.08}, "e31f_C_per_m2": {"r²SCAN+rVV10": -0.65, "r²SCAN": -0.59, "PBEsol": -0.63, "LDA": -0.68, "HSE06": -0.61}, "thickness_coupling_kt2_percent": {"r²SCAN+rVV10": 1.8, "r²SCAN": 1.5, "PBEsol": 1.6, "LDA": 1.8, "HSE06": 1.7}, "C33_GPa": {"r²SCAN+rVV10": 385, "r²SCAN": 380, "PBEsol": 364, "LDA": 389, "HSE06": 381}, "C11_GPa": {"r²SCAN+rVV10": 352, "r²SCAN": 349, "PBEsol": 333, "LDA": 354, "HSE06": 355}, "C12_GPa": {"r²SCAN+rVV10": 136, "r²SCAN": 132, "PBEsol": 128, "LDA": 138, "HSE06": 133}, "C13_GPa": {"r²SCAN+rVV10": 101, "r²SCAN": 97, "PBEsol": 95, "LDA": 103, "HSE06": 99}, "C44_GPa": {"r²SCAN+rVV10": 93, "r²SCAN": 93, "PBEsol": 87, "LDA": 92, "HSE06": 96}, "sound_speed_along_c_km_per_s": {"r²SCAN+rVV10": 7.91, "r²SCAN": 7.88, "PBEsol": 7.71, "LDA": 7.87, "HSE06": 7.9}, "gap_eV": {"r²SCAN+rVV10": 2.12, "r²SCAN": 2.12, "PBEsol": 1.66, "LDA": 1.88, "HSE06": 3.01}, "lattice_constants_A": {"r²SCAN+rVV10": [3.187, 5.183], "r²SCAN": [3.194, 5.194], "PBEsol": [3.192, 5.194], "LDA": [3.162, 5.148], "HSE06": [3.195, 5.187]}, "what_explains_them_in_r²SCAN+rVV10": {"c_over_a": 1.626, "mean_u": 0.377, "least_and_most_buckling_of_a_column_A": [0.61, 0.66], "volume_per_cation_site_A3": 22.79, "density_g_per_cm3": 6.257, "by_element": {"Ga": {"coordination": 4.0, "bond_A": 1.944, "bader_charge_e": 1.67, "born_charge_11_33_e": [2.65, 2.79], "shift_against_N_pm_per_MV_per_cm": 0.24, "shift_against_N_pm_per_percent_of_strain": 0.85}, "Zn": {"coordination": 4.0, "bond_A": 2.019, "bader_charge_e": 1.12, "born_charge_11_33_e": [1.89, 2.01], "shift_against_N_pm_per_MV_per_cm": 0.25, "shift_against_N_pm_per_percent_of_strain": 1.03}, "Ta": {"coordination": 4.0, "bond_A": 1.945, "bader_charge_e": 2.52, "born_charge_11_33_e": [3.63, 4.28], "shift_against_N_pm_per_MV_per_cm": 0.19, "shift_against_N_pm_per_percent_of_strain": 1.61}, "N": {"coordination": 4.0, "bond_A": 1.947, "bader_charge_e": -1.66, "born_charge_11_33_e": [-2.64, -2.79]}}, "effective_polar_frequency_11_33_per_cm": [546, 520], "ions'_part_of_the_permittivity_33": {"linear": 5.32, "between fields of ±1 MV/cm": 5.33}, "with_the_ions_clamped": {"e33_C_per_m2": -0.89, "C33_GPa": 457}, "ions'_part_of_e33_C_per_m2": {"linear": 1.71, "between strains of ±0.5%": 1.71}}}}, "changes": {"from": "GaN, stress-free", "the wurtzite phase's static permittivity along c": {"r²SCAN+rVV10": 0.48, "r²SCAN": 0.49, "PBEsol": 0.54, "LDA": 0.53, "HSE06": 0.48, "methods_agree_on_the_sign": "yes"}, "the wurtzite phase's e33, in C/m²": {"r²SCAN+rVV10": 0.03, "r²SCAN": 0.02, "PBEsol": 0.03, "LDA": 0.04, "HSE06": 0.02, "methods_agree_on_the_sign": "yes"}, "the wurtzite phase's d33 with its plane clamped, in pm/V": {"r²SCAN+rVV10": 0.17, "r²SCAN": 0.16, "PBEsol": 0.19, "LDA": 0.2, "HSE06": 0.16, "methods_agree_on_the_sign": "yes"}, "the wurtzite phase's thickness coupling kt², in %": {"r²SCAN+rVV10": 0.2, "r²SCAN": 0.1, "PBEsol": 0.1, "LDA": 0.1, "HSE06": 0.1, "methods_agree_on_the_sign": "too close to tell"}, "the wurtzite phase's C33, in GPa": {"r²SCAN+rVV10": -19, "r²SCAN": -19, "PBEsol": -18, "LDA": -20, "HSE06": -20, "methods_agree_on_the_sign": "yes"}}, "r²SCAN+rVV10_structure_of_the_wurtzite_phase": {"cell_A": [[9.56, 0.0, 0.0], [0.0, 11.039, 0.0], [0.0, 0.0, 10.366]], "fractional_positions": {"Ga": "0.0008 0.0009 0.9993; 0.1672 0.2502 0.9989; 0.0014 0.1669 0.2505; 0.1665 0.4152 0.2509; 0.0030 0.0003 0.5004; 0.1685 0.2498 0.5001; 0.0009 0.1674 0.7492; 0.1686 0.4166 0.7491; 0.0006 0.4992 0.9990; 0.1667 0.7505 0.9988; 0.0058 0.6646 0.2524; 0.1666 0.9173 0.2523; 0.0002 0.4987 0.5021; 0.1663 0.7520 0.5012; 0.0011 0.6656 0.7489; 0.1676 0.9177 0.7501; 0.3326 0.0009 0.9985; 0.4997 0.2502 0.9991; 0.3323 0.1668 0.2516; 0.4946 0.4118 0.2518; 0.4980 0.2481 0.5017; 0.3347 0.1657 0.7489; 0.3339 0.4990 0.9993; 0.4976 0.7509 0.9930; 0.3274 0.6647 0.2522; 0.4983 0.9231 0.2532; 0.3325 0.4994 0.5023; 0.4943 0.7544 0.5030; 0.3319 0.6651 0.7485; 0.4986 0.9186 0.7494; 0.6666 0.0008 0.9993; 0.8332 0.2489 0.9987; 0.6664 0.1671 0.2510; 0.8385 0.4121 0.2520; 0.6653 0.0002 0.5011; 0.8335 0.2480 0.5010; 0.6648 0.1671 0.7488; 0.8331 0.4165 0.7490; 0.6655 0.4968 0.9928; 0.8357 0.7514 0.9931; 0.8350 0.9236 0.2527; 0.6668 0.4941 0.5046; 0.8384 0.7533 0.5030; 0.6669 0.6658 0.7484; 0.8340 0.9186 0.7493", "Zn": "0.3322 0.0015 0.5020; 0.4987 0.4155 0.7501", "Ta": "0.6668 0.6670 0.2476", "N": "0.0004 0.0006 0.1875; 0.1660 0.2503 0.1870; 0.0003 0.1668 0.4382; 0.1654 0.4176 0.4379; 0.0002 0.0007 0.6888; 0.1669 0.2501 0.6885; 0.0001 0.1669 0.9380; 0.1666 0.4171 0.9385; 0.9996 0.5002 0.1881; 0.1663 0.7500 0.1874; 0.9990 0.6652 0.4390; 0.1610 0.9134 0.4362; 0.0001 0.4994 0.6894; 0.1656 0.7509 0.6891; 0.0002 0.6662 0.9384; 0.1657 0.9162 0.9398; 0.3325 0.9998 0.1874; 0.5005 0.2486 0.1883; 0.3328 0.1726 0.4353; 0.5006 0.4176 0.4382; 0.3326 0.9990 0.6959; 0.5000 0.2443 0.6864; 0.3332 0.1672 0.9392; 0.4994 0.4164 0.9461; 0.3326 0.5002 0.1894; 0.4987 0.7495 0.1876; 0.3331 0.6670 0.4384; 0.5061 0.9139 0.4363; 0.3278 0.5030 0.6865; 0.5003 0.7499 0.6895; 0.3326 0.6664 0.9384; 0.5007 0.9167 0.9397; 0.6671 0.9999 0.1878; 0.8335 0.2492 0.1876; 0.6672 0.1664 0.4380; 0.8336 0.4154 0.4383; 0.6675 0.9990 0.6891; 0.8334 0.2497 0.6888; 0.6667 0.1664 0.9382; 0.8338 0.4162 0.9388; 0.6678 0.4996 0.1898; 0.8347 0.7510 0.1883; 0.6676 0.6662 0.4345; 0.8337 0.9173 0.4390; 0.6727 0.5033 0.6875; 0.8340 0.7511 0.6894; 0.6671 0.6667 0.9409; 0.8337 0.9173 0.9386"}}, "run_times": ["one phase's search with PET-MAD, and its r²SCAN+rVV10 relaxations in our DFT code, 2 runs (96 atoms): 137 to 272 s each on 8 vCPUs (Intel Xeon).", "r²SCAN+rVV10 relaxations and responses to fields and strains, for 1 phase, in our DFT code (96 atoms): 5,553 s on 16 vCPUs (Intel Xeon).", "the phases relaxed again in r²SCAN, in our DFT code, with steps from PET-MAD (96 atoms): 78 s on 8 vCPUs (AMD EPYC 9755).", "r²SCAN relaxations and responses to fields and strains, for 1 phase, in our DFT code (96 atoms): 2,171 s on 16 vCPUs (AMD EPYC).", "the phases relaxed again in PBEsol, in our DFT code, with steps from PET-MAD (96 atoms): 29 s on 8 vCPUs (AMD EPYC).", "PBEsol relaxations and responses to fields and strains, for 1 phase, in our DFT code (96 atoms): 3,122 s on 16 vCPUs (Intel Xeon).", "the phases relaxed again in LDA, in our DFT code, with steps from PET-MAD (96 atoms): 51 s on 8 vCPUs (Intel Xeon).", "LDA relaxations and responses to fields and strains, for 1 phase, in our DFT code (96 atoms): 2,275 s on 16 vCPUs (Intel Xeon).", "HSE06 relaxations and responses to fields and strains, for 1 phase, in our DFT code (96 atoms): 9,016 s on 16 vCPUs (Intel Xeon)."]}